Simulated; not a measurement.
{"material": "amorphous Zn₅₅Si₃₀Ga₁₅ oxide", "nominal_atomic_percent": {"Ga": 6.32, "O": 57.89, "Si": 12.63, "Zn": 23.16}, "how_its_cells_were_made": "The learned potential PET-MAD-S 1.6 cooled 6 melts of about 97 atoms (starting temperature 3400 to 4000 K) at 76 to 88 K/ps, with its pressure corrected to DFT's, to 45% of their starting temperature, and then to 300 K in a few ps. VASP, in r²SCAN+rVV10 without spin, then relaxed each glass's atoms and volume at 0 K. Springs kept the hot anions from pairing. So fast a quench leaves more disorder than a real glass has, and the composition may really crystallise or unmix.", "cell": "Number 1 of 6. One cell's values scatter about the glass's.", "atoms_in_the_cell": {"Ga": 6, "O": 58, "Si": 13, "Zn": 23}, "structure": {"method": "A learned potential's quench, last relaxed in r²SCAN+rVV10 by our DFT code.", "cubic_cell_side_angstrom": 10.679, "positions_angstrom": {"Ga": [[1.17, 6.75, 5.81], [6.55, 8.77, 4.93], [9.06, 3.19, 6.43], [6.83, 4.85, 8.32], [7.95, 0.36, 4.98], [7.63, 0.66, 0.4]], "O": [[3.61, 4.05, 6.38], [7.08, 3.73, 1.73], [4.69, 8.42, 5.26], [1.17, 8.76, 8.96], [4.62, 10.0, 8.37], [10.41, 3.37, 7.75], [1.05, 0.64, 4.37], [4.13, 7.46, 2.86], [7.11, 7.18, 1.95], [7.92, 9.65, 1.22], [7.35, 7.09, 5.13], [5.3, 5.01, 9.29], [1.21, 6.75, 0.02], [5.98, 5.69, 6.87], [10.26, 6.91, 2.08], [10.34, 10.56, 7.64], [5.38, 9.0, 1.05], [5.94, 5.01, 4.31], [1.01, 4.98, 3.08], [2.02, 3.52, 1.17], [8.96, 1.82, 0.78], [8.25, 5.83, 8.92], [4.3, 0.87, 5.35], [9.0, 4.85, 3.11], [0.34, 2.46, 2.65], [6.93, 7.87, 10.0], [9.91, 4.88, 0.31], [0.26, 8.23, 6.5], [6.3, 10.5, 3.94], [0.32, 10.03, 1.65], [7.64, 0.28, 9.32], [0.76, 2.06, 10.1], [2.18, 9.93, 6.85], [8.54, 9.25, 4.44], [7.9, 3.4, 8.43], [2.16, 1.89, 7.46], [5.53, 2.25, 3.44], [10.37, 6.5, 4.73], [4.52, 3.62, 1.49], [3.83, 0.26, 2.81], [10.43, 2.84, 5.2], [3.2, 1.37, 10.47], [9.47, 7.54, 10.39], [3.66, 7.16, 8.09], [8.17, 4.71, 5.94], [2.81, 3.86, 9.49], [2.9, 6.55, 5.13], [8.57, 8.16, 7.85], [2.88, 9.13, 1.06], [2.16, 8.73, 4.13], [6.97, 9.94, 6.37], [5.19, 1.96, 8.01], [1.34, 5.72, 7.31], [8.05, 1.62, 6.35], [9.15, 0.98, 3.67], [4.12, 6.8, 0.33], [6.0, 1.36, 1.0], [2.72, 3.09, 3.8]], "Si": [[3.46, 7.86, 4.29], [4.93, 0.76, 3.87], [2.23, 2.69, 10.47], [1.65, 3.53, 2.73], [6.91, 8.38, 0.96], [6.88, 5.56, 5.51], [10.39, 6.43, 0.52], [10.56, 1.71, 4.08], [8.35, 7.39, 9.22], [5.8, 2.78, 1.86], [10.29, 5.78, 3.28], [4.03, 8.03, 1.35], [0.8, 9.4, 7.51]], "Zn": [[4.33, 3.79, 4.54], [9.02, 3.53, 1.65], [5.11, 7.08, 9.34], [4.27, 0.22, 0.91], [5.42, 0.32, 6.89], [1.15, 8.84, 0.22], [4.25, 3.58, 8.16], [1.67, 3.8, 7.09], [1.83, 6.8, 8.86], [7.08, 5.44, 2.68], [9.55, 4.16, 9.26], [1.92, 10.17, 2.95], [3.5, 0.86, 8.58], [4.08, 4.85, 0.18], [0.37, 1.57, 8.22], [9.35, 9.67, 2.71], [8.4, 10.07, 7.83], [0.02, 1.1, 0.92], [9.14, 7.84, 5.75], [7.04, 1.76, 8.31], [3.97, 5.89, 6.69], [3.76, 8.85, 7.16], [2.36, 0.93, 5.76]]}}, "density": {"method": "The volume that VASP's r²SCAN+rVV10 gave after the learned potential's quench.", "known_error": "It was 4% from the measured density (root mean square) in 45 oxide glasses and dense films.", "g_per_cm3": 4.38}, "thermal_conductivity": {"method": "Calculated by the harmonic theory of Allen and Feldman, in r²SCAN+rVV10 without spin, by our plane-wave PAW DFT code. That relaxed the cell's atoms again at its volume, to 0.003 eV/Å, and found its force constants by perturbation theory, at 500 eV and Γ. They were interpolated to 4×4×4 wavevectors, with the long-ranged forces of the Born charges. A mode's diffusivity sums its couplings to the others by the heat flux, and we gave that sum's delta function a Gaussian's standard deviation of 1.2 meV, which is four spacings of the lower half of the modes. The modes have Bose–Einstein statistics, and the structure is frozen at every temperature. Anharmonicity, the long free paths of sound waves, any electrons' heat and a film's interfaces are left out.", "known_error": "It usually reads low, and it failed its check on films. For about 55 bulk oxide glasses at room temperature, it gave a median 0.8 of the measured value, and 0.65 to 1.1 for eight in ten. About a quarter of those were measured as diffusivities, which we multiplied by our own heat capacities. For 19 oxide and nitride films the median was 0.8 too, but that range was 0.5 to 1.6, and it predicted the changes between one laboratory's films no better than assuming none. In–Zn and In–Ga–Zn oxides read 0.45 to 0.75, and no oxide of Hf or Zr could be checked. Other temperatures are nearly unchecked, and the cold values can be much lower still, as Si₃N₄'s was at 100 K.", "at_300_k_w_per_m_k": 0.726, "along_x_y_and_z_at_300_k_w_per_m_k": [0.733, 0.751, 0.693], "by_temperature_w_per_m_k": {"100 K": 0.433, "150 K": 0.555, "200 K": 0.634, "250 K": 0.688, "300 K": 0.726, "400 K": 0.775, "500 K": 0.803, "600 K": 0.821}}, "dielectric_response": {"method": "Perturbation theory in r²SCAN+rVV10 by our DFT code, on a shifted 2×2×2 mesh, with the ions' part from the harmonic modes at Γ. One soft mode can dominate that part in a cell.", "known_error": "These weren't themselves checked against measurements. In 356 oxide cells both constants were a median 2% above those of a method in VASP, whose static constant erred by about 25% against measured oxides. That one was 1.6 to 1.8 times too high for five of nine films with much La or Zr, and only 0.4 to 0.6 of the four highest measured constants, those of Nb₂O₅, SrTa₂O₆, LaLuO₃ and a bismuth borate.", "electronic_dielectric_constant": 3.21, "static_dielectric_constant": 9.49, "mean_born_charges_e": {"Ga": 2.85, "O": -1.85, "Si": 3.24, "Zn": 2.1}}, "run_times": ["r²SCAN+rVV10 relaxation, perturbation theory with a field and Allen–Feldman sums in our DFT code (100 atoms): 561 s on 16 vCPUs (AMD EPYC)."]}